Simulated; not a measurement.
{"material": "P-3m1 PtTe₂(0001) on I-4 Ni₃P(110)", "family": "joints between two conductors", "design": {"substrate": "Ni3P", "film": "PtTe2", "fit": 1}, "method": "One abrupt interface between two stoichiometric slabs in vacuum, at 0 K, with the film strained to the substrate. Indices are on the axes of each space group's standard setting. Each crystal was relaxed beforehand in r²SCAN+rVV10 in VASP. The learned potential PET-MAD ranked its faces and endings, and with D3 chose the arrangement, and but for magnetic metals and some other magnets set the film's thinning and inner displacements and each slab's far face, which DFT holds as they are. r²SCAN+rVV10 in our DFT code (PAW, 480 eV, dipole correction) relaxed up to 6 Å on each side of the interface, and the same atoms of each slab alone, for up to three pairs of endings. The values are those of the pair with the highest work of separation less the cost of its two cuts, which is the potential's less what the bare slabs gain in DFT.", "check_against_measurements": {"summary": "The works were compared with published values for 30 pairs. The 6 pairs of solid elements, whose values rest on estimated surface energies, were 0.27 J/m² off (root mean square), but the 24 of a metal on a carbide, nitride or boride, mostly measured as liquid drops and then raised by 28% (the median by which the solid metals' calculated surface energies exceed their liquids' measured surface tensions), were 1.3 J/m² too high on average, and their differences hardly beat predicting none (1.15 against 1.26 J/m²). The work functions of 41 faces, nearly all of elements, were 0.31 eV off, and 0.11 eV too low on average. Works between other compounds, and the distance, are unchecked. About a fifth of the library was added after this comparison: most of its magnets, ordered alloys and semimetals, every crystal of over 24 atoms, and those with Pr, Nd or a noble gas.", "properties": {"work of separation": {"bar": "missed, with an error in a change of 1.18 J/m², against a bar of 0.45 and 1.44 for predicting no change", "least_change_taken_as_resolved": "1.45 J/m²"}, "contact potential": {"bar": "missed, with an error in a change of 0.41 eV, against a bar of 0.30 and 0.82 for predicting no change", "least_change_taken_as_resolved": "0.45 eV"}}}, "warnings": ["Nothing tests how far the two crystals would react in time, or whether this interface could be grown. Other faces, endings or oxygen contents can give very different values."], "substrate": {"formula": "Ni3P", "space_group": "I-4", "lattice_lengths_A": [8.844, 8.844, 4.317], "face": "(110)", "cells_in_the_ending": 1, "outer_planes_before_relaxing": "Ni₂, NiP at 0.4 Å, P at 1.0 Å, Ni at 1.3 Å", "on_the_relaxed_bare_face": "each element's outermost atom lies at a depth of 0.0 Å for Ni and 0.2 Å for P", "bare_work_function_eV": 4.89}, "film": {"formula": "PtTe2", "space_group": "P-3m1", "lattice_lengths_A": [4.042, 4.042, 5.304], "face": "(0001)", "cells_in_the_ending": 1, "outer_planes_before_relaxing": "Te, Pt at 1.4 Å, Te at 2.7 Å", "on_the_relaxed_bare_face": "each element's outermost atom lies at a depth of 0.0 Å for Te and 1.3 Å for Pt", "note": "The lattice lengths are the unstrained crystal's, and the bare levels the strained film's.", "bare_work_function_eV": 4.54}, "fit": "9 cells of PtTe₂(0001) on 5 of Ni₃P(110), with [1-210] along [1-15], in 135.0 Å² and 241 atoms; the film is strained by +3.1% and +2.8% in the plane and −4.3% along its normal", "values": {"work_of_separation_J_per_m2": 1.21, "shortest_distance_across_A": 2.44, "contact_potential_eV": -0.35}, "standard_errors": {}, "definitions": {"work_of_separation_J_per_m2": "The energy to part the interface into two relaxed slabs, with the film still strained.", "shortest_distance_across_A": "The shortest distance between an atom of the substrate and one of the film.", "contact_potential_eV": "The film's work function less the substrate's, on the bare faces that join."}, "search": ["the learned potential PET-MAD, with D3's dispersion, relaxed 32 placings, and has a work of separation of 1.31 J/m² for this one", "Ni₃P ends, before relaxing and in one cell of its face, in Ni₂, NiP at 0.4 Å, P at 1.0 Å, Ni at 1.3 Å", "PtTe₂ ends, before relaxing and in one cell of its face, in Te, Pt at 1.4 Å, Te at 2.7 Å"], "other_endings": [], "bonding": "shortest distance across 2.44 Å (Te–Ni, the film's atom first); contacts within 1.17 times their covalent radii and 0.7 Å of both atoms' shortest: Te–Ni 9.6 per nm² at 2.44–2.95 Å, Pt–Ni 0.7 per nm² at 3.03 Å", "structure": {"cell_A": [[-10.792, -6.254, 0.0], [10.792, -6.254, 0.0], [0.0, 0.0, 40.32]], "symbols": "Ni Ni P Ni P Ni Ni Ni Ni Ni Ni P Ni P Ni Ni Ni Ni P Ni P Ni Ni Ni Ni Ni Ni P Ni P Ni Ni Ni Ni P Ni P Ni Ni Ni Ni Ni Ni P Ni P Ni Ni Ni Ni P Ni P Ni Ni Ni Ni Ni Ni P Ni P Ni Ni Ni Ni P Ni P Ni Ni Ni Ni Ni Ni P Ni P Ni Ni Ni Ni P Ni P Ni Ni Ni Ni Ni Ni P Ni P Ni Ni Ni Ni P Ni P Ni Ni Ni Ni Ni Ni P Ni P Ni Ni Ni Ni P Ni P Ni Ni Ni Ni Ni Ni P Ni P Ni Ni Ni Ni P Ni P Ni Ni Ni Ni Ni Ni P Ni P Ni Ni Ni Ni P Ni P Ni Ni Ni Ni Ni Ni P Ni P Ni Ni Te Pt Te Te Pt Te Te Pt Te Te Pt Te Te Pt Te Te Pt Te Te Pt Te Te Pt Te Te Pt Te Te Pt Te Te Pt Te Te Pt Te Te Pt Te Te Pt Te Te Pt Te Te Pt Te Te Pt Te Te Pt Te Te Pt Te Te Pt Te Te Pt Te Te Pt Te Te Pt Te Te Pt Te Te Pt Te Te Pt Te Te Pt Te", "substrate_atoms": 160, "positions_from_the_learned_potential_A": [[7.67, -7.14, 7.14], [-2.14, -3.3, 7.19], [-0.97, -1.52, 7.31], [-3.21, -5.59, 7.42], [-5.36, -5.05, 7.74], [-4.22, -3.22, 8.22], [6.48, -6.92, 9.21], [-2.17, -1.93, 9.27], [-2.17, -4.32, 9.57], [-4.33, -5.55, 9.7], [-4.27, -2.91, 10.6], [-1.16, -1.03, 10.93], [7.48, -6.89, 11.51], [-5.32, -4.61, 11.46], [-2.18, -2.8, 11.83], [-3.14, -5.21, 11.89], [-1.0, -1.02, 13.2], [-4.32, -3.42, 13.2], [7.64, -7.87, 13.63], [-5.46, -5.59, 13.56], [-3.32, -5.18, 14.17], [-2.12, -3.32, 14.49], [8.63, -6.91, 15.4], [6.45, -8.16, 15.52], [-4.38, -4.27, 15.84], [-2.17, -5.57, 15.96], [-2.05, -2.87, 16.88], [7.5, -7.28, 17.3], [9.67, -6.77, 17.8], [-3.19, -4.58, 17.67], [-4.3, -2.8, 18.06], [-5.46, -5.18, 18.07], [1.19, -0.89, 7.14], [2.18, -3.3, 7.19], [-7.45, -7.77, 7.31], [1.1, -5.59, 7.42], [-1.04, -5.05, 7.74], [0.1, -3.22, 8.22], [0.01, -0.67, 9.21], [2.14, -1.93, 9.27], [2.15, -4.32, 9.57], [-0.01, -5.55, 9.7], [0.04, -2.91, 10.6], [-7.64, -7.29, 10.93], [1.0, -0.63, 11.51], [-1.0, -4.61, 11.46], [2.14, -2.8, 11.83], [1.18, -5.21, 11.89], [-7.43, -7.3, 13.18], [-0.03, -3.42, 13.19], [1.16, -1.61, 13.57], [-1.19, -5.58, 13.56], [0.98, -5.19, 14.12], [2.2, -3.32, 14.42], [-8.63, -6.9, 15.29], [-0.02, -1.88, 15.44], [-0.04, -4.25, 15.78], [2.17, -5.57, 15.87], [2.21, -2.84, 16.77], [1.05, -0.99, 17.16], [-7.62, -6.79, 17.69], [1.21, -4.55, 17.6], [0.08, -2.73, 18.05], [-0.94, -5.15, 18.02], [3.35, -7.14, 7.14], [4.34, -9.55, 7.19], [5.5, -7.77, 7.31], [-7.53, -5.59, 7.42], [1.12, -11.31, 7.74], [2.26, -9.47, 8.22], [2.17, -6.92, 9.21], [4.3, -8.18, 9.27], [-6.49, -4.32, 9.57], [-8.65, -5.55, 9.7], [2.2, -9.17, 10.6], [5.31, -7.29, 10.93], [3.16, -6.89, 11.51], [1.16, -10.87, 11.46], [4.3, -9.05, 11.83], [-7.45, -5.21, 11.89], [5.51, -7.29, 13.2], [2.15, -9.67, 13.18], [3.33, -7.87, 13.57], [0.97, -11.82, 13.55], [-7.62, -5.19, 14.1], [4.36, -9.57, 14.45], [4.31, -6.93, 15.34], [2.1, -8.16, 15.4], [2.07, -10.53, 15.72], [-6.47, -5.54, 15.87], [4.36, -9.15, 16.86], [3.14, -7.33, 17.16], [5.27, -6.82, 17.81], [-7.6, -4.61, 17.57], [2.05, -9.08, 17.9], [1.06, -11.51, 18.17], [-5.28, -7.14, 7.14], [-4.3, -9.55, 7.19], [-3.13, -7.77, 7.31], [5.42, -5.59, 7.42], [3.28, -5.05, 7.74], [4.41, -3.22, 8.22], [-6.47, -6.92, 9.21], [-4.33, -8.18, 9.27], [6.46, -4.32, 9.57], [4.3, -5.55, 9.7], [4.36, -2.91, 10.6], [-3.32, -7.29, 10.93], [-5.48, -6.89, 11.51], [3.32, -4.61, 11.46], [-4.34, -9.05, 11.83], [5.5, -5.21, 11.89], [-3.16, -7.27, 13.21], [4.32, -3.42, 13.19], [-5.3, -7.88, 13.62], [3.15, -5.58, 13.55], [5.32, -5.19, 14.13], [-4.28, -9.57, 14.53], [-4.31, -6.91, 15.41], [-6.49, -8.15, 15.48], [4.25, -4.28, 15.77], [6.46, -5.6, 15.91], [-4.14, -9.11, 16.97], [-5.45, -7.29, 17.28], [-3.32, -6.77, 17.9], [5.43, -4.6, 17.6], [4.28, -2.83, 17.93], [3.28, -5.31, 18.05], [-0.96, -7.14, 7.14], [0.02, -9.55, 7.19], [1.19, -7.77, 7.31], [-1.06, -11.85, 7.42], [7.59, -5.05, 7.74], [-2.06, -9.47, 8.22], [-2.15, -6.92, 9.21], [-0.02, -8.18, 9.27], [-0.01, -10.58, 9.57], [8.62, -5.55, 9.7], [-2.12, -9.17, 10.6], [0.99, -7.29, 10.93], [-1.16, -6.89, 11.51], [7.63, -4.61, 11.46], [-0.02, -9.05, 11.83], [-0.98, -11.46, 11.89], [1.16, -7.28, 13.19], [-2.19, -9.67, 13.21], [-1.01, -7.86, 13.6], [7.47, -5.59, 13.56], [-1.17, -11.44, 14.15], [0.03, -9.57, 14.44], [-0.02, -6.89, 15.36], [-2.19, -8.15, 15.51], [-2.23, -10.52, 15.8], [0.0, -11.78, 15.93], [-0.07, -9.12, 16.79], [-1.18, -7.26, 17.28], [1.01, -6.78, 17.72], [-1.11, -10.82, 17.65], [-1.94, -8.97, 18.51], [7.56, -5.16, 18.04], [2.51, -9.05, 33.18], [1.31, -11.13, 31.86], [-7.08, -4.88, 30.56], [2.52, -9.04, 28.0], [1.32, -11.13, 26.7], [-7.07, -4.87, 25.4], [2.48, -9.04, 22.76], [1.38, -11.15, 21.31], [-6.79, -4.9, 20.34], [-4.68, -4.88, 33.18], [-5.88, -6.96, 31.86], [-3.48, -6.96, 30.56], [-4.67, -4.87, 28.0], [-5.87, -6.96, 26.7], [-3.47, -6.96, 25.4], [-4.68, -4.94, 23.04], [-5.87, -7.01, 21.69], [-3.46, -7.03, 20.36], [-1.09, -6.96, 33.18], [-2.28, -9.05, 31.86], [0.12, -9.05, 30.56], [-1.08, -6.96, 28.0], [-2.27, -9.04, 26.7], [0.13, -9.04, 25.4], [-1.02, -7.06, 22.83], [-2.27, -9.07, 21.56], [0.48, -8.98, 19.83], [6.11, -6.96, 33.18], [4.91, -9.05, 31.86], [-3.48, -2.79, 30.56], [6.12, -6.96, 28.0], [4.92, -9.04, 26.7], [-3.47, -2.79, 25.4], [6.09, -6.94, 23.01], [4.95, -9.04, 21.72], [-3.55, -2.78, 20.44], [-1.09, -2.79, 33.18], [-2.28, -4.88, 31.86], [0.12, -4.88, 30.56], [-1.08, -2.79, 28.0], [-2.27, -4.87, 26.7], [0.13, -4.87, 25.4], [-1.08, -2.8, 22.94], [-2.33, -4.92, 21.7], [-0.05, -4.9, 20.34], [2.51, -4.88, 33.18], [1.31, -6.96, 31.86], [3.71, -6.96, 30.56], [2.52, -4.87, 28.0], [1.32, -6.96, 26.7], [3.72, -6.96, 25.4], [2.49, -4.88, 22.89], [1.35, -6.95, 21.48], [3.87, -6.77, 20.19], [-1.09, -11.13, 33.18], [8.51, -6.96, 31.86], [0.12, -0.71, 30.56], [-1.08, -11.13, 28.0], [8.52, -6.96, 26.7], [0.13, -0.7, 25.4], [-0.94, -11.09, 22.74], [8.5, -6.97, 21.66], [-0.05, -0.83, 20.11], [-8.28, -6.96, 33.18], [1.31, -2.79, 31.86], [3.71, -2.79, 30.56], [-8.27, -6.96, 28.0], [1.32, -2.79, 26.7], [3.72, -2.79, 25.4], [-8.36, -6.96, 22.81], [1.27, -2.81, 21.52], [3.75, -2.78, 20.3], [-4.68, -9.05, 33.18], [4.91, -4.88, 31.86], [7.31, -4.88, 30.56], [-4.67, -9.04, 28.0], [4.92, -4.87, 26.7], [7.32, -4.87, 25.4], [-4.73, -9.05, 23.04], [4.92, -4.84, 21.69], [7.33, -4.88, 20.44]], "relaxed_positions_A": [[7.67, -7.14, 7.14], [-2.14, -3.3, 7.19], [-0.97, -1.52, 7.31], [-3.21, -5.59, 7.42], [-5.36, -5.05, 7.74], [-4.22, -3.22, 8.22], [6.48, -6.92, 9.21], [-2.17, -1.93, 9.27], [-2.17, -4.32, 9.57], [-4.33, -5.55, 9.7], [-4.27, -2.91, 10.6], [-1.16, -1.03, 10.93], [7.48, -6.89, 11.51], [-5.32, -4.61, 11.46], [-2.18, -2.8, 11.83], [-3.14, -5.21, 11.89], [-1.0, -1.03, 13.2], [-4.32, -3.43, 13.22], [7.64, -7.88, 13.63], [-5.46, -5.6, 13.57], [-3.31, -5.18, 14.17], [-2.11, -3.31, 14.51], [8.64, -6.92, 15.4], [6.46, -8.18, 15.54], [-4.37, -4.28, 15.85], [-2.17, -5.57, 15.96], [-2.05, -2.86, 16.89], [7.51, -7.27, 17.31], [9.66, -6.76, 17.8], [-3.18, -4.59, 17.68], [-4.28, -2.8, 18.06], [-5.45, -5.18, 18.08], [1.19, -0.89, 7.14], [2.18, -3.3, 7.19], [-7.45, -7.77, 7.31], [1.1, -5.59, 7.42], [-1.04, -5.05, 7.74], [0.1, -3.22, 8.22], [0.01, -0.67, 9.21], [2.14, -1.93, 9.27], [2.15, -4.32, 9.57], [-0.01, -5.55, 9.7], [0.04, -2.91, 10.6], [-7.64, -7.29, 10.93], [1.0, -0.63, 11.51], [-1.0, -4.61, 11.46], [2.14, -2.8, 11.83], [1.18, -5.21, 11.89], [-7.43, -7.3, 13.19], [-0.02, -3.42, 13.21], [1.16, -1.61, 13.59], [-1.19, -5.58, 13.57], [1.0, -5.18, 14.13], [2.21, -3.31, 14.45], [-8.61, -6.91, 15.32], [-0.02, -1.89, 15.47], [-0.04, -4.26, 15.81], [2.18, -5.55, 15.88], [2.23, -2.83, 16.79], [1.06, -0.99, 17.19], [-7.62, -6.79, 17.71], [1.21, -4.56, 17.62], [0.06, -2.74, 18.01], [-0.97, -5.16, 18.03], [3.35, -7.14, 7.14], [4.34, -9.55, 7.19], [5.5, -7.77, 7.31], [-7.53, -5.59, 7.42], [1.12, -11.31, 7.74], [2.26, -9.47, 8.22], [2.17, -6.92, 9.21], [4.3, -8.18, 9.27], [-6.49, -4.32, 9.57], [-8.65, -5.55, 9.7], [2.2, -9.17, 10.6], [5.31, -7.29, 10.93], [3.16, -6.89, 11.51], [1.16, -10.87, 11.46], [4.3, -9.05, 11.83], [-7.45, -5.21, 11.89], [5.51, -7.29, 13.21], [2.15, -9.68, 13.19], [3.33, -7.87, 13.59], [0.98, -11.83, 13.56], [-7.61, -5.18, 14.12], [4.37, -9.56, 14.49], [4.33, -6.94, 15.36], [2.1, -8.16, 15.42], [2.07, -10.53, 15.73], [-6.47, -5.53, 15.9], [4.38, -9.14, 16.9], [3.15, -7.32, 17.18], [5.29, -6.8, 17.82], [-7.6, -4.6, 17.59], [2.04, -9.07, 17.89], [1.05, -11.49, 18.15], [-5.28, -7.14, 7.14], [-4.3, -9.55, 7.19], [-3.13, -7.77, 7.31], [5.42, -5.59, 7.42], [3.28, -5.05, 7.74], [4.41, -3.22, 8.22], [-6.47, -6.92, 9.21], [-4.33, -8.18, 9.27], [6.46, -4.32, 9.57], [4.3, -5.55, 9.7], [4.36, -2.91, 10.6], [-3.32, -7.29, 10.93], [-5.48, -6.89, 11.51], [3.32, -4.61, 11.46], [-4.34, -9.05, 11.83], [5.5, -5.21, 11.89], [-3.16, -7.28, 13.22], [4.33, -3.43, 13.21], [-5.3, -7.88, 13.63], [3.16, -5.58, 13.55], [5.33, -5.19, 14.14], [-4.28, -9.56, 14.57], [-4.3, -6.92, 15.42], [-6.49, -8.15, 15.5], [4.26, -4.28, 15.79], [6.47, -5.59, 15.93], [-4.1, -9.09, 17.01], [-5.43, -7.28, 17.29], [-3.29, -6.77, 17.92], [5.45, -4.59, 17.61], [4.3, -2.82, 17.94], [3.28, -5.29, 18.06], [-0.96, -7.14, 7.14], [0.02, -9.55, 7.19], [1.19, -7.77, 7.31], [-1.06, -11.85, 7.42], [7.59, -5.05, 7.74], [-2.06, -9.47, 8.22], [-2.15, -6.92, 9.21], [-0.02, -8.18, 9.27], [-0.01, -10.58, 9.57], [8.62, -5.55, 9.7], [-2.12, -9.17, 10.6], [0.99, -7.29, 10.93], [-1.16, -6.89, 11.51], [7.63, -4.61, 11.46], [-0.02, -9.05, 11.83], [-0.98, -11.46, 11.89], [1.17, -7.29, 13.19], [-2.19, -9.68, 13.22], [-1.01, -7.86, 13.61], [7.47, -5.59, 13.58], [-1.16, -11.44, 14.16], [0.04, -9.57, 14.45], [-0.02, -6.89, 15.36], [-2.18, -8.16, 15.51], [-2.23, -10.54, 15.81], [-0.01, -11.78, 15.95], [-0.08, -9.12, 16.78], [-1.18, -7.28, 17.29], [1.0, -6.77, 17.69], [-1.11, -10.82, 17.68], [-1.86, -8.96, 18.61], [7.56, -5.15, 18.07], [2.5, -9.05, 33.21], [1.31, -11.14, 31.9], [-7.09, -4.88, 30.59], [2.51, -9.05, 28.03], [1.32, -11.13, 26.73], [-7.08, -4.88, 25.43], [2.47, -9.04, 22.82], [1.36, -11.15, 21.4], [-6.83, -4.92, 20.37], [-4.69, -4.89, 33.21], [-5.89, -6.97, 31.9], [-3.49, -6.97, 30.59], [-4.68, -4.88, 28.03], [-5.88, -6.97, 26.73], [-3.48, -6.97, 25.43], [-4.7, -4.94, 23.07], [-5.89, -7.02, 21.74], [-3.5, -7.02, 20.39], [-1.09, -6.97, 33.21], [-2.29, -9.05, 31.9], [0.11, -9.05, 30.59], [-1.08, -6.97, 28.03], [-2.28, -9.05, 26.73], [0.12, -9.05, 25.43], [-1.06, -7.07, 22.86], [-2.32, -9.08, 21.61], [0.5, -8.98, 19.87], [6.1, -6.97, 33.21], [4.9, -9.05, 31.9], [-3.49, -2.8, 30.59], [6.11, -6.97, 28.03], [4.91, -9.05, 26.73], [-3.48, -2.8, 25.43], [6.07, -6.95, 23.04], [4.92, -9.05, 21.75], [-3.58, -2.79, 20.45], [-1.09, -2.8, 33.21], [-2.29, -4.88, 31.9], [0.11, -4.88, 30.59], [-1.08, -2.8, 28.03], [-2.28, -4.88, 26.73], [0.12, -4.88, 25.43], [-1.1, -2.8, 22.97], [-2.34, -4.92, 21.72], [-0.05, -4.9, 20.37], [2.5, -4.89, 33.21], [1.31, -6.97, 31.9], [3.71, -6.97, 30.59], [2.51, -4.88, 28.03], [1.32, -6.97, 26.73], [3.72, -6.97, 25.43], [2.48, -4.87, 22.95], [1.32, -6.94, 21.55], [3.82, -6.77, 20.23], [-1.09, -11.14, 33.21], [8.5, -6.97, 31.9], [0.11, -0.71, 30.59], [-1.08, -11.14, 28.03], [8.51, -6.97, 26.73], [0.12, -0.71, 25.43], [-0.97, -11.1, 22.76], [8.48, -6.98, 21.68], [-0.04, -0.86, 20.14], [-8.29, -6.97, 33.21], [1.31, -2.8, 31.9], [3.71, -2.8, 30.59], [-8.28, -6.97, 28.03], [1.32, -2.8, 26.73], [3.72, -2.8, 25.43], [-8.36, -6.97, 22.86], [1.26, -2.82, 21.59], [3.73, -2.79, 20.31], [-4.69, -9.05, 33.21], [4.9, -4.88, 31.9], [7.3, -4.88, 30.59], [-4.68, -9.05, 28.03], [4.91, -4.88, 26.73], [7.31, -4.88, 25.43], [-4.76, -9.06, 23.09], [4.9, -4.84, 21.73], [7.3, -4.9, 20.48]], "largest_force_eV_per_A": 0.034}, "run_times": ["structure search with the learned potential PET-MAD and D3 (241 atoms): 503 s on 16 vCPUs (AMD EPYC).", "r²SCAN+rVV10 relaxation of a slab in our DFT code, 3 runs (81 to 241 atoms): 103 to 1,198 s each on 16 vCPUs (AMD EPYC, Intel Xeon).", "r²SCAN+rVV10 single point of a slab in our DFT code (241 atoms): 986 s on 60 vCPUs (Intel Xeon).", "r²SCAN+rVV10 single point of a slab in our DFT code, 2 runs (81 to 160 atoms): 145 to 503 s each on 16 vCPUs (AMD EPYC)."]}